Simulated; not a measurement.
{"step": "CH3CH(CH3)CH3* → CH3CH(CH2)CH3* + H*", "abbreviations": {"CH3CH(CH2)CH3": "isobutyl, C4H9"}, "face": "RuAl(100)", "about": "Part of a network of reactions for the thermal atomic layer deposition of RuAl on itself. The slab was cut from the crystal at rev-vdW-DF2's lattice (a = 2.993 Å), and is 8.8 Å thick, with its lowest 57% of atoms held and Al outermost. In rev-vdW-DF2 it had the lowest surface energy of 8 endings of 5 low-index faces that aren't polar, each in its smallest cell, at chemical potentials midway between those of the film's equilibria with its two neighbouring solids. In rev-vdW-DF2's tests of this slab with Cl, CO and an adatom, a finer k-mesh than the energies' moved an energy of adsorption by up to 0.02 eV (0.9%), a wider cell (where the site was the same) by 0.02 eV (0.9%), and more held layers by 0.02 eV (1.2%), where the percentages are of those energies' mean size.", "method": "Plane-wave PAW DFT in our DFT code. rev-vdW-DF2 made the structures and vibrations, from starts that learned potentials proposed, and r²SCAN+rVV10, optB88-vdW and RPBE are single points on those structures. optB88-vdW is close kin to rev-vdW-DF2, so their agreement shows little, and RPBE has no dispersion, so it binds large fragments too weakly. A star marks what is adsorbed. Each fragment is alone in its cell on a clean face, where a film that grows is crowded and rough. Energies are electronic, with no zero-point energy unless they say so. The slab is Al48Ru36, with its lowest 48 atoms held, in a cell of 1.07 nm² by 27.5 Å, with a dipole correction. Its k-mesh is 2×2 shifted for structures and 3×3 for energies, which are extrapolated from a Gaussian smearing of 0.2 eV. Each energy had a search for lower electronic states. rev-vdW-DF2's also tested for a magnet, and the other methods have spin only where it found one. Wavenumbers are with the slab held still, so by the reduced mass the stretch of a bond to one of its atoms is too low, by up to about half where that atom is much the lighter. Reactants and products are each at their lowest found, and apart, from runs that aren't among those timed here. Free molecules and solids were relaxed in rev-vdW-DF2 too, in cells and meshes of their own, and each method has one cutoff for them and the slab. Atoms count as bonded within 1.22 times the sum of their covalent radii plus 0.1 Å, and hollows of different stacking aren't told apart.", "search": "The learned potential PET-MAD began 18 scans and 40 guesses with the bonds half made, and refined the lowest, which it also tried at 24 other places. Another learned potential climbed from 32 copies of the lowest tops. DFT tried 4 of the lowest paths, and a lower one may exist. Moves between sites and conformers are taken to be faster than the step. One calculator jumped between all these structures, which is the likely cause of any warning on its trajectory's energy.", "known_errors": ["Against 15 barriers of small molecules on Ru, Rh, Ir and NiAl, derived from measurements (three are those of functionals that match molecular beams, one of them RPBE), the mean absolute error was 0.41 eV (46% of the mean size) in rev-vdW-DF2, 0.50 (55%) in r²SCAN+rVV10, 0.35 (39%) in optB88-vdW and 0.16 (18%) in RPBE. On average rev-vdW-DF2 put the 7 from the gas 0.56 eV (77%) too low, the 5 splittings on the surface 0.29 eV (31%) too low and the 3 recombinations 0.28 eV (22%) too high. In rev-vdW-DF2, 29 differences between them of over 0.2 eV (0.87 on average) were 58% off, and 86% had the right sign. So rev-vdW-DF2 missed our pass mark (0.2 eV and 25%, with differences under 50% off and 85% right in sign). RPBE met it. Trends between faces are barely tested. No measured case had a halogen, a precursor or a large ligand, or was on Mo or a silicide.", "A random 162 steps were searched again on PET-MAD alone, about three times as hard and from another seed. In rev-vdW-DF2 its top was over 0.1 eV lower (about 14% of a typical barrier) in 24, and that much higher in 11. Only 10 of the lower ones were converged saddles that lead to the products, and those were at most 0.5 eV lower.", "As a test of the program alone, VASP made r²SCAN+rVV10 single points on the same structures for 1099 steps of smaller fragments without spin. Its barriers differed from our DFT code's by a mean 0.004 eV (0.6% of their mean size), and by at most 0.03."], "outcome": "The top is a saddle that was converged on DFT's forces, with a negative curvature along its mode. DFT relaxations from its two sides gave the structures before and after it. Those could stop at 0.05 eV/Å, so either may be a shelf and no true minimum.", "top_above_the_reactants_eV": {"rev-vdW-DF2": 1.45, "r²SCAN+rVV10": 1.5, "optB88-vdW": 1.54, "RPBE": 1.74, "range": "0.29 eV, 19% of their mean size (0.09 eV without RPBE)"}, "top_above_the_free_molecule_eV": {"rev-vdW-DF2": 1.09, "r²SCAN+rVV10": 1.12, "optB88-vdW": 1.09, "RPBE": 1.87, "range": "0.78 eV, 60% of their mean size (0.03 eV without RPBE)", "signs": "agree"}, "reaction_energy_eV": {"rev-vdW-DF2": 0.11, "r²SCAN+rVV10": 0.34, "optB88-vdW": 0.03, "RPBE": 0.25, "range": "0.31 eV, 170% of their mean size (0.31 eV without RPBE)", "signs": "too near zero to tell"}, "rates": {"about": "By transition-state theory, at kT/h over the highest in free energy of the top and the two sides, with no tunnelling, diffusion or count of equivalent paths. Where two fragments meet, a constant is per site, and is to be multiplied by both coverages. The adsorbate's atoms vibrate harmonically on a rigid slab, with imaginary modes and those under 50 cm⁻¹ raised to that, which understates the entropy of what is loosely bound.", "°C": [200, 300, 400], "forward": {"rev-vdW-DF2_zero_point_change_to_the_top_eV": -0.17, "rev-vdW-DF2_prefactor_over_the_top_at_300_°C_per_s": "3.1e+11", "log10_rate_constant_per_s": {"rev-vdW-DF2": [-2.2, 0.2, 1.9], "r²SCAN+rVV10": [-2.6, -0.1, 1.6], "optB88-vdW": [-3.1, -0.5, 1.3], "RPBE": [-5.2, -2.3, -0.2], "range": [3.0, 2.5, 2.1], "range_without_RPBE": [0.9, 0.7, 0.6]}}, "backward": {"rev-vdW-DF2_zero_point_change_to_the_top_eV": -0.02, "rev-vdW-DF2_prefactor_over_the_top_at_300_°C_per_s": "4.4e+12", "log10_rate_constant_per_s": {"rev-vdW-DF2": [-1.5, 1.0, 2.7], "r²SCAN+rVV10": [0.5, 2.6, 4.2], "optB88-vdW": [-3.3, -0.5, 1.5], "RPBE": [-3.0, -0.3, 1.7], "range": [3.8, 3.1, 2.7], "range_without_RPBE": [3.8, 3.1, 2.7]}}, "from_the_gas": {"about": "Of an ideal gas that is trapped at every collision, and then either leaves or takes this step, on 15 sites a nm².", "collisions_per_site_and_s_at_10_Pa": [11000.0, 9600.0, 8900.0], "log10_chance_per_collision": {"rev-vdW-DF2": [-13.7, -11.9, -10.5], "r²SCAN+rVV10": [-14.1, -12.1, -10.7], "optB88-vdW": [-13.8, -11.9, -10.5], "RPBE": [-22.0, -18.7, -16.3], "range": [8.3, 6.8, 5.8], "range_without_RPBE": [0.4, 0.2, 0.2]}}}, "in_rev-vdW-DF2": {"apart": {"CH3CH(CH3)CH3*": "no bond to the slab", "CH3CH(CH2)CH3*": "C to 1 Al", "H*": "H to 1 Al"}, "along_the_path": {"before": {"eV_against_the_top_on_the_structures_mesh": -1.44, "parting_C7–H10_Å": 1.1, "bonded": "no bond to the slab"}, "top": {"eV_against_the_top_on_the_structures_mesh": 0.0, "parting_C7–H10_Å": 1.53, "bonded": "C to 1 Al; H to 1 Al"}, "after": {"eV_against_the_top_on_the_structures_mesh": -1.24, "parting_C7–H10_Å": 2.66, "bonded": "C to 1 Al; H to 1 Ru"}}, "at_the_top": {"bonds_to_the_slab_Å": {"C7–Al(s)": [2.27], "H10–Al(s)": [1.77]}, "own_bonds_Å": {"C1–C5": 1.53, "C5–C7": 1.52, "C5–C11": 1.53}, "bader_charge_e": -0.67, "bader_charges_e": {"C1": 0.03, "C5": 0.08, "C7": -0.41, "C11": 0.03}, "work_function_eV": {"clean": 3.36, "with_it": 3.16}, "largest_move_of_a_slab_atom_Å": 0.15, "wavenumbers_cm-1": "1342i 39 68 80 102 156 224 238 291 375 376 503 602 782 861 883 945 949 982 1042 1100 1153 1171 1250 1282 1343 1361 1378 1428 1432 1444 1449 1469 2485 2888 2923 2925 2963 2984 2988 2995 3001", "structure_Å": "C1 0.00 0.00 3.69; H2 -0.97 0.39 4.04; H3 0.48 0.78 3.08; H4 0.64 -0.18 4.57; C5 -0.17 -1.29 2.89; H6 -0.89 -1.02 2.05; C7 1.13 -1.76 2.26; H8 2.01 -1.21 2.62; H9 1.31 -2.83 2.48; H10 1.02 -0.96 0.96; C11 -0.90 -2.38 3.68; H12 -1.05 -3.27 3.06; H13 -0.31 -2.67 4.56; H14 -1.89 -2.03 4.03; Al(s) 1.27 -2.49 0.12"}}, "notes": ["In RPBE the reactant lies above the free molecule at this structure, so that method's rates here mean little.", "No barrier was sought between the gas and its adsorbed state."], "run_times": ["a search for a fragment's poses with the learned potential PET-MAD (98 atoms): 631 s on 16 vCPUs (AMD EPYC).", "a search for a step's saddles with the learned potential PET-MAD (98 atoms): 1,858 s on 16 vCPUs (AMD EPYC).", "rev-vdW-DF2 search for a saddle and its ends in our DFT code, with the learned potential PET-MAD choosing the steps, 2 runs (98 atoms): 633 to 1,347 s each on 16 vCPUs (AMD EPYC).", "rev-vdW-DF2 relaxation of a slab in our DFT code (84 atoms): 28 s on 16 vCPUs (AMD EPYC).", "rev-vdW-DF2 single point on a slab in our DFT code, with a search for lower electronic states, 3 runs (84 to 98 atoms): 16 to 419 s each on 16 vCPUs (AMD EPYC).", "r²SCAN+rVV10 single point on a slab in our DFT code, with a search for lower electronic states, 2 runs (84 to 98 atoms): 105 to 158 s each on 16 vCPUs (AMD EPYC).", "optB88-vdW single point on a slab in our DFT code, with a search for lower electronic states, 2 runs (84 to 98 atoms): 30 to 60 s each on 16 vCPUs (AMD EPYC).", "RPBE single point on a slab in our DFT code, with a search for lower electronic states, 2 runs (84 to 98 atoms): 25 to 45 s each on 16 vCPUs (AMD EPYC).", "searches for saddles and their ends with a learned potential, and not DFT (98 atoms): 22 s on one shared H100.", "rev-vdW-DF2 force constants of an adsorbate by finite differences in our DFT code, 3 runs (98 atoms): 469 to 584 s each on 16 vCPUs (AMD EPYC)."]}